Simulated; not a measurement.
{"formula": "LaCuOTe", "space_group": "P4/nmm", "property": "the band gap in the modified Becke–Johnson potential, a semilocal stand-in for a hybrid", "method": {"name": "the mBJ potential, starting from the crystal as relaxed in r²SCAN", "program": "VASP 6.6.1", "run_in": "mBJ", "in_general": "Tran and Blaha's potential (2009) is made for gaps. It is self-consistent on the ground state's structure and magnetic order, without spin–orbit coupling. In our tests against measured gaps, it erred by 0.2 eV without bias for 29 common s–p semiconductors, where r²SCAN was 0.55 too low. mBJ averaged 0.7 too low for wide-gap insulators, 0.4 for empty d shells and 1.3 for copper(I). Open d shells can be far off. VASP gives the potential and its levels, and our own scripts find the band edges.", "caveats": ["The authors of mBJ fitted its two parameters to the measured band gaps of 23 solids, and this crystal may have been among them."]}, "structure": {"origin_choice": 2, "cell": {"a": 4.178, "c": 9.376}, "sites": [["La", "2c", 0.25, 0.25, 0.3737], ["Cu", "2a", 0.75, 0.25, 0], ["O", "2b", 0.75, 0.25, 0.5], ["Te", "2c", 0.25, 0.25, 0.8266]], "relaxed_in": "r²SCAN", "starting_structure": "a calculated one from the Materials Project"}, "values": {"band_gap_in_mBJ_in_eV": 1.46, "excess_of_the_least_direct_gap_over_the_band_gap_in_mBJ_in_eV": 0}, "notes_on_the_results": {"notes": ["Band gap in mBJ, by VASP, on the structure that r²SCAN gave: 1.46 eV, direct, at Γ.", "The potential's strength c, which follows from the cell's mean of |∇ρ|/ρ, is 1.26. Becke and Johnson's own potential has c = 1.", "Band gap in r²SCAN itself, by our DFT code in the ground state: 1.48 eV, direct, at Γ."]}, "run_times": {"this_calculation": ["VASP, mBJ ground state and band-edge search (8 atoms, 64 k-points): 3.0 min on 16 vCPUs (AMD EPYC)."]}}